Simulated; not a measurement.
{"step": "H2O* + Cl* → HCl* + OH*", "covered_by": "Cl*, 8 in the cell, or 7.8 a nm²", "face": "Ir(111)", "about": "Part of a network of reactions for the thermal atomic layer deposition of Ir on itself. The slab was cut from the crystal at rev-vdW-DF2's lattice (a = 3.859 Å), and is 11.1 Å thick, with its lowest 67% of atoms held. In rev-vdW-DF2's tests of this slab with Cl, CO and an adatom, a finer k-mesh than the energies' moved an energy of adsorption by up to 0.02 eV (1.0%), a wider cell (where the site was the same) by 0.05 eV (2.3%), and more held layers by 0.06 eV (2.9%), where the percentages are of those energies' mean size.", "method": "Plane-wave PAW DFT in our DFT code. rev-vdW-DF2 made the structures and vibrations, from starts that learned potentials proposed, and r²SCAN+rVV10, optB88-vdW and RPBE are single points on those structures. optB88-vdW is close kin to rev-vdW-DF2, so their agreement shows little. RPBE has no dispersion, so it binds large fragments too weakly, to the slab and to each other. A star marks what is adsorbed. Energies are electronic, with no zero-point energy unless they say so. PET-MAD ran with D3 dispersion. The slab is Ir96, with its lowest 64 atoms held, in a cell of 1.03 nm² by 30 Å, with a dipole correction. Its k-mesh is 2×2 shifted for structures and 3×3 shifted for energies, which are extrapolated from a Gaussian smearing of 0.2 eV. Each energy had a search for lower electronic states. rev-vdW-DF2's also tested for a magnet, and the other methods have spin only where it found one. In a bond or a structure the slab's atoms are marked (s) and the layer's (l), and z is from the slab's highest atom under the layer alone. Atoms count as bonded within 1.22 times the sum of their covalent radii plus 0.1 Å, and hollows of different stacking aren't told apart. Wavenumbers are with the slab held still, so by the reduced mass the stretch of a bond to one of its atoms is too low, by up to about half where that atom is much the lighter. The layer is held still too, so the stretch of a heavy atom's bond to one of its light atoms can be several times too low. The layer's copies are spectators, and whatever the equation names is added to them. Every structure has that same count, which stay whole on the slab but are arranged anew, and its energy is taken against the layer alone, as its own search arranged it, which needn't be the lowest way. What is added can squeeze the spectators into the rest of a small cell, which can cost more than on a wide face at this coverage. Only a metal atom that is added, bare or in a complex, may bond to spectators, and not if one of its ligands is their like. Any other bond to one counts as another species, and so as another step. Whether such a layer would form, or last at a process's temperature, isn't tested here. Each reactant and product is at its lowest found, in a cell of its own with the whole layer.", "the_layer_alone_in_rev-vdW-DF2": {"copies_by_their_bonds": {"Cl to 1 Ir": 4, "Cl to 3 Ir": 4}}, "search": "The learned potential PET-MAD began 18 scans and 40 guesses with the bonds half made, tried tops in 80 further arrangements of the spectators, and refined the lowest. DFT tried 3 of its lowest paths, and a lower one may exist. Moves between sites, of the spectators too, are taken to be faster than the step.", "known_errors": ["Against 15 barriers of small molecules on Ru, Rh, Ir and NiAl, derived from measurements (three are those of functionals that match molecular beams, one of them RPBE), the mean absolute error was 0.41 eV (46% of the mean size) in rev-vdW-DF2, 0.50 (55%) in r²SCAN+rVV10, 0.35 (39%) in optB88-vdW and 0.16 (18%) in RPBE. On average rev-vdW-DF2 put the 7 from the gas 0.56 eV (77%) too low, the 5 splittings on the surface 0.29 eV (31%) too low and the 3 recombinations 0.28 eV (22%) too high. In rev-vdW-DF2, 29 differences between them of over 0.2 eV (0.87 on average) were 58% off, and 86% had the right sign. So rev-vdW-DF2 missed our pass mark (0.2 eV and 25%, with differences under 50% off and 85% right in sign). RPBE met it. Trends between faces are barely tested. No measured case had a halogen, a precursor or a large ligand, or was on Mo or a silicide.", "That check is of clean faces. Among spectators only two values were checked, water's binding among O on Ru and CO's barrier to burning among O on Rh (with 0.44 of a layer, against the measured 0.5), and the mean absolute error was 0.18 eV (20% of the mean size) in rev-vdW-DF2, 0.33 (37%) in r²SCAN+rVV10, 0.18 (21%) in optB88-vdW and 0.27 (30%) in RPBE. These are too few for a pass.", "A lower arrangement may exist. A fragment that is no step's reactant has seldom had such a start.", "Of 161 random states and tops on covered faces, a search twice as long from another seed found one lower by over 0.1 eV for 29 (18%), by 1.12 eV at most, and only a higher one for 25. It found one for 1 of the 2 that had none.", "In 14 random cases with no spin in the narrower cells, VASP's r²SCAN+rVV10 gave the saddles' heights over their two ends within 0.008 eV of this program's on average (1.0% of their mean size), and 0.04 eV at worst."], "outcome": "The top is a saddle that was converged on DFT's forces, with a negative curvature along its mode. DFT relaxations from its two sides gave the structures before and after it. Those could stop at 0.05 eV/Å, so either may be a shelf and no true minimum.", "top_above_the_reactants_eV": {"covered": {"rev-vdW-DF2": 1.25, "r²SCAN+rVV10": 1.48, "optB88-vdW": 1.28, "RPBE": 0.92, "range": "0.56 eV, 45% of their mean size (0.23 eV without RPBE)"}, "clean": {"rev-vdW-DF2": 1.48, "r²SCAN+rVV10": 1.64, "optB88-vdW": 1.4, "RPBE": 1.37}}, "top_above_the_products_eV": {"covered": {"rev-vdW-DF2": 0.1, "r²SCAN+rVV10": 0.14, "optB88-vdW": 0.13, "RPBE": 0.29, "range": "0.19 eV, 115% of their mean size (0.04 eV without RPBE)"}, "clean": {"rev-vdW-DF2": 0.08, "r²SCAN+rVV10": 0.1, "optB88-vdW": 0.06, "RPBE": 0.03}}, "reaction_energy_eV": {"covered": {"rev-vdW-DF2": 1.15, "r²SCAN+rVV10": 1.34, "optB88-vdW": 1.15, "RPBE": 0.63, "range": "0.71 eV, 67% of their mean size (0.19 eV without RPBE)", "signs": "agree"}, "clean": {"rev-vdW-DF2": 1.4, "r²SCAN+rVV10": 1.53, "optB88-vdW": 1.34, "RPBE": 1.33}}, "rise_of_the_top_from_the_clean_face_eV": {"rev-vdW-DF2": 0.37, "r²SCAN+rVV10": 0.55, "optB88-vdW": 0.33, "RPBE": 0.45, "range": "0.22 eV, 52% of their mean size (0.22 eV without RPBE)", "signs": "agree"}, "rates": {"about": "By transition-state theory, at kT/h over the highest in free energy of the top and the two sides, with no tunnelling, diffusion or count of equivalent paths. Where two fragments meet, a constant is per site, and is to be multiplied by both coverages. The adsorbate's atoms vibrate harmonically on a rigid slab, with imaginary modes and those under 50 cm⁻¹ raised to that, which understates the entropy of what is loosely bound. They leave out the layer's own vibrations and the entropy of its arrangements.", "°C": [200, 300, 400], "forward": {"rev-vdW-DF2_zero_point_change_to_the_top_eV": -0.17, "rev-vdW-DF2_prefactor_over_the_top_at_300_°C_per_s": "2.4e+13", "log10_rate_constant_per_s": {"rev-vdW-DF2": [1.7, 3.8, 5.3], "r²SCAN+rVV10": [-0.7, 1.8, 3.6], "optB88-vdW": [1.5, 3.6, 5.1], "RPBE": [5.3, 6.8, 7.8], "range": [6.0, 5.0, 4.2], "range_without_RPBE": [2.4, 2.0, 1.7]}}, "backward": {"rev-vdW-DF2_zero_point_change_to_the_top_eV": -0.03, "rev-vdW-DF2_prefactor_over_the_top_at_300_°C_per_s": "6.1e+11", "log10_rate_constant_per_s": {"rev-vdW-DF2": [11.1, 11.2, 11.3], "r²SCAN+rVV10": [10.7, 10.9, 11.0], "optB88-vdW": [10.8, 11.0, 11.1], "RPBE": [9.1, 9.6, 9.9], "range": [2.0, 1.6, 1.4], "range_without_RPBE": [0.4, 0.3, 0.3]}}}, "in_rev-vdW-DF2": {"apart": {"H2O*": "O to 1 Ir", "Cl*": "Cl to 2 Ir", "HCl*": "it lies clear of the slab", "OH*": "O to 1 Ir"}, "along_the_path": {"before": {"eV_against_the_top_on_the_structures_mesh": -0.02, "parting_O1–H3_Å": 1.06, "forming_H3–Cl4_Å": 1.8, "bonded": "O to 1 Ir"}, "top": {"eV_against_the_top_on_the_structures_mesh": 0.0, "parting_O1–H3_Å": 1.21, "forming_H3–Cl4_Å": 1.55, "bonded": "O to 1 Ir"}, "after": {"eV_against_the_top_on_the_structures_mesh": -0.14, "parting_O1–H3_Å": 1.83, "forming_H3–Cl4_Å": 1.31, "bonded": "O to 1 Ir"}}, "at_the_top": {"bonds_to_the_slab_Å": {"O1–Ir(s)": [2.04]}, "own_bonds_Å": {"O1–H2": 1.0, "O1–H3": 1.21, "H3–Cl4": 1.55}, "bader_charge_e": -0.43, "bader_charges_e": {"O1": -1.03, "H2": 0.57, "H3": 0.51, "Cl4": -0.48}, "work_function_eV": {"the_layer_alone": 6.01, "with_it": 6.72}, "wavenumbers_cm-1": "597i 54 88 152 249 346 559 614 908 996 1402 3185", "to_the_nearest_spectators_Å": ["H2–Cl(l) 1.98", "Cl4–Cl(l) 2.98", "O1–Cl(l) 3.01"], "structure_Å": "O1 0.00 0.00 2.02; H2 -0.54 -0.78 2.32; H3 0.84 0.04 2.90; Cl4 1.70 -0.13 4.18; Ir(s) 0.09 -0.04 -0.02; Cl(l) -1.41 -2.56 2.35; Cl(l) 2.81 -1.61 1.83; Cl(l) -2.59 1.52 1.80"}}, "notes": ["HCl* is bound differently on the clean face (Cl to 1 Ir), so the two faces' values are of unlike states."], "run_times": ["a search for a fragment's layers with the learned potential PET-MAD (112 atoms): 2,053 s on 16 vCPUs (AMD EPYC).", "anneals by molecular dynamics, and relaxations with a learned potential, and not DFT (104 atoms): 101 s on one shared H100.", "relaxations with a learned potential, and not DFT (104 atoms): 1 s on one shared H100.", "rev-vdW-DF2 relaxation of a slab in our DFT code, 5 runs (104 atoms): 65 to 173 s each on 16 vCPUs (AMD EPYC).", "rev-vdW-DF2 single point on a slab in our DFT code, with a search for lower electronic states, 4 runs (104 to 108 atoms): 75 to 780 s each on 16 vCPUs (AMD EPYC).", "a search for a fragment's poses with the learned potential PET-MAD (99 atoms): 118 s on 16 vCPUs (AMD EPYC).", "a search for a step's saddles with the learned potential PET-MAD, 2 runs (100 to 108 atoms): 1,831 to 3,535 s each on 16 vCPUs (AMD EPYC).", "a search for a fragment's poses among spectators with the learned potential PET-MAD (107 atoms): 455 s on 16 vCPUs (Intel Xeon).", "rev-vdW-DF2 search for a saddle and its ends in our DFT code, with the learned potential PET-MAD choosing the steps (108 atoms): 1,387 s on 16 vCPUs (AMD EPYC).", "r²SCAN+rVV10 single point on a slab in our DFT code, with a search for lower electronic states, 2 runs (104 to 108 atoms): 359 to 364 s each on 16 vCPUs (AMD EPYC).", "optB88-vdW single point on a slab in our DFT code, with a search for lower electronic states, 2 runs (104 to 108 atoms): 64 to 101 s each on 16 vCPUs (AMD EPYC).", "RPBE single point on a slab in our DFT code, with a search for lower electronic states, 2 runs (104 to 108 atoms): 64 to 138 s each on 16 vCPUs (AMD EPYC, Intel Xeon).", "rev-vdW-DF2 force constants of an adsorbate by finite differences in our DFT code (108 atoms): 701 s on 16 vCPUs (AMD EPYC)."]}